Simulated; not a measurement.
{"formula": "Ag4V2O7", "space_group": "Pbca", "property": "relaxed structure and ground state", "method": {"name": "revPBE+D3", "program": "dft", "in_general": "The crystal is relaxed with density functional theory in a plane-wave PAW code, using revPBE+D3, with spin. That is revPBE, a GGA functional, with the D3(BJ) correction for dispersion forces. DFT starts from a learned potential's guess (PET-MAD or PET-OMat) where that lies near the starting structure, and from the starting structure too where the guess goes far. A few collinear magnetic orders are tried wherever a moment survives, and the relaxation keeps the starting symmetry unless such an order lowers it. All this is at 0 K, for perfectly ordered crystals, without zero-point energy, spin–orbit coupling or a Hubbard U."}, "values": {"volume_Å3_per_atom": 13.72, "density_g_per_cm3": 6.01, "formation_energy_eV_per_atom": -1.149, "band_gap_eV": 1.29, "least_direct_gap_eV": 1.29, "magnetic_order": "none"}, "structure": {"cell": {"a": 10.856, "b": 14.048, "c": 18.715}, "sites": [["Ag", "8c", 0.0005, 0.1494, 0.093], ["Ag", "8c", -0.0028, 0.6196, 0.9188], ["Ag", "8c", 0.006, 0.1115, 0.4231], ["Ag", "8c", 0.0135, 0.1311, 0.9114], ["Ag", "8c", 0.2209, 0.0886, 0.6771], ["Ag", "8c", 0.2504, 0.1224, 0.3325], ["Ag", "8c", 0.2466, 0.1277, 0.834], ["Ag", "8c", 0.2374, 0.168, 0.163], ["V", "8c", 0.0163, 0.7446, 0.7402], ["V", "8c", 0.0174, 0.0266, 0.2445], ["V", "8c", 0.2408, 0.0148, 0.9982], ["V", "8c", 0.2421, 0.7151, 0.5003], ["O", "8c", 0.0096, 0.0696, 0.704], ["O", "8c", 0.0358, 0.6321, 0.208], ["O", "8c", 0.0616, 0.5158, 0.3338], ["O", "8c", 0.0834, 0.7485, 0.3231], ["O", "8c", 0.0996, 0.6805, 0.6792], ["O", "8c", 0.1279, 0.7047, -0.0055], ["O", "8c", 0.1271, 0.0977, 0.0067], ["O", "8c", 0.1402, 0.2287, 0.76], ["O", "8c", 0.1605, 0.5153, 0.0697], ["O", "8c", 0.163, 0.2165, 0.4262], ["O", "8c", 0.1648, 0.5996, 0.5009], ["O", "8c", 0.1747, 0.0403, 0.2296], ["O", "8c", 0.1792, 0.222, 0.5797], ["O", "8c", 0.1843, 0.5195, 0.917]], "relaxed_in": "revPBE+D3", "starting_structure": "a measured one from the Crystallography Open Database", "before_relaxation": {"space_group": "Pbca", "cell": {"a": 10.89, "b": 13.925, "c": 18.82}, "sites": [["Ag", "8c", 0.0009, 0.1409, 0.0898], ["Ag", "8c", 0.0018, 0.6235, 0.9165], ["Ag", "8c", 0.0091, 0.1146, 0.4176], ["Ag", "8c", 0.009, 0.1303, 0.9141], ["Ag", "8c", 0.2228, 0.1011, 0.6733], ["Ag", "8c", 0.2485, 0.1221, 0.3294], ["Ag", "8c", 0.2493, 0.1295, 0.8355], ["Ag", "8c", 0.2488, 0.1576, 0.161], ["V", "8c", 0.0142, 0.7493, 0.743], ["V", "8c", 0.0174, 0.0166, 0.2421], ["V", "8c", 0.2451, 0.0032, 0.9981], ["V", "8c", 0.2446, 0.7291, 0.5012], ["O", "8c", 0.01, 0.0818, 0.7089], ["O", "8c", 0.032, 0.622, 0.2105], ["O", "8c", 0.065, 0.5067, 0.3347], ["O", "8c", 0.085, 0.74, 0.324], ["O", "8c", 0.095, 0.6945, 0.6786], ["O", "8c", 0.127, 0.6926, 0.0009], ["O", "8c", 0.132, 0.0846, 0.0049], ["O", "8c", 0.144, 0.2381, 0.7584], ["O", "8c", 0.159, 0.5031, 0.0694], ["O", "8c", 0.168, 0.232, 0.4251], ["O", "8c", 0.168, 0.6114, 0.5003], ["O", "8c", 0.172, 0.0289, 0.2271], ["O", "8c", 0.172, 0.2333, 0.5783], ["O", "8c", 0.179, 0.5078, 0.9175]]}}, "measured": ["The calculation began from the structure of COD 1007100 (Masse et al., Acta Crystallographica C (39,1983-), 1983)."], "notes_on_the_results": {"notes": ["Relaxed Ag₄V₂O₇: space group Pbca, 208 atoms in the primitive cell, 13.72 Å³ per atom, 6.01 g/cm³", "Neighbours: Ag1 has 6 O at 2.24 to 2.97 Å and 2 Ag at 2.90 and 3.08 Å [1 more O at 3.53 Å]. Ag2 and Ag5 have 6 O at 2.33 to 2.74 Å and 2 Ag at 2.96 to 3.00 Å. Ag3 has 5 O at 2.26 to 2.67 Å and 2 Ag at 2.96 and 3.15 Å. Ag4 has 5 O (2 at 2.20 to 2.22 and 3 at 2.58 to 2.70 Å, the nearest two 174° apart) and 1 Ag at 2.92 Å [distorted AgO₅ trigonal bipyramid]. Ag6 has 6 O at 2.39 to 2.77 Å and 3 Ag (1 at 3.08, 1 at 3.15 and 1 at 3.24 Å) [distorted AgO₆ trigonal prism; 2 more O at 3.20 to 3.29 Å]. Ag7 has 5 O at 2.29 to 2.93 Å and 2 Ag at 2.92 and 3.00 Å [1 more O at 3.05 Å]. Ag8 has 6 O at 2.28 to 2.98 Å and 1 Ag at 2.90 Å [1 more O at 3.31 Å]. V1, V2, V3 and V4 have 4 O at 1.68 to 1.85 Å [VO₄ tetrahedron, angles 101 to 117°]. O1 and O7 have 1 V at 1.69 to 1.70 Å and 2 Ag at 2.22 to 2.40 Å. O2 and O11 have 2 V at 1.81 to 1.85 Å (125° apart) and 2 Ag at 2.51 to 2.65 Å. O3, O4, O8, O13 and O14 have 1 V at 1.71 to 1.72 Å and 4 Ag at 2.28 to 2.85 Å. O5 and O6 have 1 V at 1.68 to 1.71 Å and 3 Ag (2 at 2.20 to 2.49 and 1 at 2.79 to 2.97 Å). O9 has 1 V at 1.71 Å and 4 Ag (1 at 2.26, 2 at 2.56 to 2.57 and 1 at 2.98 Å). O10 has 1 V at 1.73 Å and 4 Ag (2 at 2.26 to 2.39 and 2 at 2.70 to 2.93 Å). O12 has 1 V at 1.74 Å and 3 Ag (1 at 2.29, 1 at 2.35 and 1 at 2.39 Å). The shortest V–V distance is 3.23 Å and Ag–V 3.27 Å.", "DFT ends in this structure both from the starting structure and from a learned potential's guess.", "Formation energy: −1.149 eV per atom, from fcc Ag (space group Fm-3m), bcc V (space group Im-3m) and O₂ molecules.", "Magnetism: no moments. No lower state came from starting with parallel or opposed spins.", "Band gap (revPBE+D3): 1.29 eV, direct, at Γ."]}, "run_times": {"this_calculation": ["The learned potential PET-OMat, first guess at the structure, which DFT may not use (208 atoms): 1.9 min on 4 vCPUs (AMD EPYC).", "revPBE+D3 single point, 6 runs (208 atoms): from 52 s (4 k-points, light settings) to 3.5 min (4 k-points, spin-polarised, light settings) on 16 vCPUs (AMD EPYC), summing to 15 min.", "revPBE+D3 relaxation, 3 runs (208 atoms, 4 k-points): from 1.8 min (2 steps) to 7.6 min (15 steps) on 16 vCPUs (AMD EPYC), summing to 13 min.", "revPBE+D3 single point with band energies, 2 runs (208 atoms, 4 k-points): 1.9 min (bands at 5 k-points) and 4.6 min (bands at 20 k-points) on 16 vCPUs.", "s-dftd3, D3 dispersion energies at several volumes (208 atoms): 2 s on 4 vCPUs (Intel Xeon).", "Together these used 9.3 vCPU-hours."]}}